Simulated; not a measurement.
{"formula": "CdFeI4", "space_group": "I-4", "property": "magnetic ground state among collinear orders", "method": {"name": "r²SCAN+U+rVV10 (U = 2.5 eV on Fe)", "program": "dft", "known_error": "On oxides and halides with a U in our tests, it told rightly whether a magnet has a net moment or is an antiferromagnet in 158 of 184, missed measured ordered moments by 0.3 μB on average, and gave an order to 10 of 11 that really have none. Its competing phases and elements may have used any of our builds. Put on one zero, their energies agreed within 0.13 meV per atom in nine of ten, but about one magnetic run in fifty ended in another state."}, "notes": ["The moments are spins alone, and a site's is that within a sphere whose radius is about 0.4 of its atom's shortest bond.", "The values with spin–orbit coupling rest on a further run, with no atom moved and the spins started along c. All the others leave it out.", "In our tests on five chlorides and bromides, the gap in r²SCAN with a U was up to 1.5 eV too narrow.", "With spin–orbit coupling a gap in r²SCAN+U+rVV10 is usually too narrow, so it needn't be nearer the real one than the gap without."], "caution": "Some of these results are doubtful; see the notes after them.", "values": {"magnetic_order": "antiferromagnetic", "kind_of_order_is_decided_in_this_method": true, "net_moment_μB_per_formula_unit": 0.0, "site_moments_μB": {"Fe": [3.6, -3.6]}, "with_spin_orbit": {"sizes_of_spin_moments_μB": {"Fe": 3.59}}, "without_it_on_the_same_k_points": {"sizes_of_spin_moments_μB": {"Fe": 3.6}}, "list_of_orders": [{"order": "the ground state's order (spins opposed in half of the Fe–Fe pairs at 6.21 Å and half at 7.51 Å)", "energy_meV_per_magnetic_atom": -1.1}, {"order": "spins opposed in none of the Fe–Fe pairs at 6.21 Å and all at 7.51 Å", "energy_meV_per_magnetic_atom": -0.4}, {"order": "spins opposed in all of the Fe–Fe pairs at 6.21 Å and half at 7.51 Å", "energy_meV_per_magnetic_atom": -0.3}, {"order": "parallel spins", "energy_meV_per_magnetic_atom": 0}]}, "structure": {"cell": {"a": 6.209, "c": 12.182}, "sites": [["Cd", "2a", 0, 0, 0], ["Fe", "2c", 0, 0.5, 0.25], ["I", "8g", 0.2356, 0.2339, 0.3719]], "relaxed_in": "r²SCAN+U+rVV10 (U = 2.5 eV on Fe)", "starting_structure": "a calculated one, made by putting other elements into a structure from the Materials Project or the Crystallography Open Database and relaxing it with the learned potential PET-OMat"}, "ground_state": {"method": "r²SCAN+U+rVV10", "program": "dft", "energy_above_hull_meV_per_atom": 39}, "notes_on_the_results": {"notes": ["By their coarse meshes of k-points, the list's energies can be several meV off.", "Spins are opposed in half of the Fe–Fe pairs at 6.21 Å and in half at 7.51 Å. The spins form alternating (101) layers, 5.5 Å apart. With its spins parallel, the net moment is 4.00 μB per formula unit, which counts the spin outside the spheres too.", "This is the lowest state found from eight collinear starts. The list's distances and energies, per Fe, are from rougher runs with fewer k-points, on the structure relaxed from parallel spins. With the full k-points, and relaxed only where that promised a gain, this state lies 1.1 meV per Fe below parallel spins. Relaxing this order promised next to no gain, so its structure is the one to which the parallel start relaxed. The list leaves out the state without moments, which lies at +4395.", "The electrons with a U may settle in several states, and this is the lowest that a search found in this cell."]}}